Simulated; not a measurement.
{"formula": "Mg2PdPt9", "space_group": "P4/mmm", "property": "relaxed structure and formation energy", "method": {"name": "r²SCAN", "program": "our DFT code", "known_error": "On alloys and other crystals with few anions or none in our tests, it missed measured formation enthalpies by 0.05 eV per atom and volumes by 1.5% on average. Its competing phases and elements may have used any of our builds. Put on one zero, their energies agreed within 0.13 meV per atom in nine of ten, but about one magnetic run in fifty ended in another state."}, "notes": ["A learned potential took the relaxation's first steps, and DFT finished it. No distortion of lower symmetry was looked for, except any that an order of spins or orbitals brings, so the crystal may be unstable against one.", "The values with spin–orbit coupling rest on a further run, with no atom moved. All the others leave it out. In our tests on six compounds, our DFT code and VASP differed by 0.01 eV per atom on average in the coupling's effect on the formation energy.", "The hull is built from a list of measured and predicted phases of these elements, in the same method. Most of those were relaxed by a learned potential and then loosely by DFT, which in a few left the potential's cell as it was.", "In our tests the cohesive energies of 22 transition metals missed by 0.4 eV per atom on average, and a compound carries its elements' errors in proportion.", "The states at the Fermi level are averaged over about 0.1 eV.", "A label such as Pt1 counts that element's sites, in the structure's order.", "The formation energy is relative to hcp Mg, fcc Pd (ferromagnetic in r²SCAN, unlike the real metal; the moments lower that metal by about 10 meV per Pd atom) and fcc Pt.", "Our list of phases has no other structure of this formula, so none was compared."], "structure": {"cell": {"a": 3.924, "c": 11.803}, "sites": [["Mg", "2g", 0, 0, 0.3338], ["Pd", "1a", 0, 0, 0], ["Pt", "1c", 0.5, 0.5, 0], ["Pt", "2e", 0, 0.5, 0.5], ["Pt", "2h", 0.5, 0.5, 0.3343], ["Pt", "4i", 0, 0.5, 0.1682]], "relaxed_in": "r²SCAN", "before_relaxation": {"source": "a calculated one from the Alexandria database", "space_group": "P4/mmm", "cell": {"a": 3.947, "c": 11.964}, "sites": [["Mg", "2g", 0, 0, 0.3343], ["Pd", "1a", 0, 0, 0], ["Pt", "1c", 0.5, 0.5, 0], ["Pt", "2e", 0, 0.5, 0.5], ["Pt", "2h", 0.5, 0.5, 0.3346], ["Pt", "4i", 0, 0.5, 0.1688]]}}, "values": {"formation_energy_eV_per_atom": -0.445, "energy_above_hull_meV_per_atom": 0, "cohesive_energy_eV_per_atom": 5.33, "band_gap_eV": 0.0, "states_at_fermi_level_per_eV_per_atom": 0.82, "unenhanced_sommerfeld_coefficient_mJ_per_K2_per_mol_of_atoms": 1.92, "density_g_per_cm3": 17.46, "volume_Å3_per_atom": 15.15, "magnetic_order": "none", "formation_energy_with_spin_orbit_eV_per_atom": -0.423, "band_gap_with_spin_orbit_eV": 0.0, "states_at_fermi_level_with_spin_orbit_per_eV_per_atom": 0.85, "dimensions_of_bonding": 3, "is_polar": false, "nearest_neighbours_Å": {"Mg–Pt": 2.77, "Pd–Pt": 2.77, "Pt–Pt": 2.77}, "neighbours": {"Mg": "12 Pt at 2.77 Å [cuboctahedron]", "Pd": "12 Pt (4 at 2.77 and 8 at 2.79 Å) [cuboctahedron]", "Pt1": "4 Pd at 2.77 Å and 8 Pt at 2.79 Å [cuboctahedron]", "Pt2": "8 Pt at 2.77 Å and 4 Mg at 2.77 Å [cuboctahedron]", "Pt3": "8 Pt at 2.77 Å and 4 Mg at 2.77 Å [cuboctahedron]", "Pt4": "2 Mg at 2.77 Å, 8 Pt (6 at 2.77 and 2 at 2.79 Å) and 2 Pd at 2.79 Å [cuboctahedron]"}, "shortest_distances_of_other_pairs_Å": {"Mg–Mg": 3.92, "Pd–Pd": 3.92, "Mg–Pd": 3.94}, "lowest_mixture_of_other_formulas": [{"formula": "Mg3PdPt12", "space_group": "P4/mmm", "share_of_atoms": 0.667, "formation_energy_eV_per_atom": -0.49, "structure_is_from": "Alexandria"}, {"formula": "MgPt7", "space_group": "Fm-3m", "share_of_atoms": 0.167, "formation_energy_eV_per_atom": -0.348, "structure_is_from": "the Materials Project"}, {"formula": "MgPd2Pt5", "space_group": "I4/mmm", "share_of_atoms": 0.167, "formation_energy_eV_per_atom": -0.351, "structure_is_from": "Alexandria"}], "energy_above_that_mixture_meV_per_atom": -1}, "notes_on_the_results": {"notes": ["The relaxed crystal is itself among the listed phases, one from Alexandria.", "No lower state came from starting with parallel or opposed spins."]}, "run_times": {"relaxation_and_ground_state": ["The learned potential PET-MAD, first guess at the structure, which DFT may not use (12 atoms): 12 s on 4 vCPUs (AMD EPYC).", "Our DFT code, r²SCAN single point, 12 runs (12 atoms): from 13 s (243 k-points, light settings) to 24 s (243 k-points, spin-polarised, light settings) on 4 vCPUs (AMD EPYC), summing to 4.1 min.", "Our DFT code, r²SCAN single point, 2 runs (12 atoms, 243 k-points, spin-polarised, light settings): 16 to 17 s each on 16 vCPUs (AMD EPYC).", "Our DFT code, r²SCAN relaxation, 2 runs (12 atoms, 4 steps): 10 s (196 k-points) and 15 s (486 k-points) on 16 vCPUs (AMD EPYC).", "Our DFT code, r²SCAN single point with band energies (12 atoms, 256 k-points, bands at 126 k-points): 12 s on 16 vCPUs (AMD EPYC).", "Our DFT code, r²SCAN single point with density of states (12 atoms, 128 k-points, 1,024-point k-mesh for the density of states): 10 s on 16 vCPUs (AMD EPYC).", "Our DFT code, r²SCAN+SOC single point with density of states (12 atoms, 128 k-points, 1,024-point k-mesh for the density of states): 33 s on 16 vCPUs (AMD EPYC).", "Together these used 47 vCPU-minutes."]}}